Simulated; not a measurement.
{"material": "amorphous Si₅₃B₃₆Zr₁₁ oxide", "family": "silicate glasses and oxynitrides", "design": {"base": "Si", "second": "Zr", "second_percent": 11, "third": "B", "third_percent": 36, "fourth": null, "fourth_percent": 0, "nitrogen": 0}, "nominal_atomic_percent": {"B": 12.77, "O": 64.54, "Si": 18.79, "Zr": 3.9}, "method": "One cell of this glass, which learned potentials quenched from the melt and DFT then relaxed. One cell's values scatter about the glass's. Springs kept the hot anions from pairing. So fast a quench leaves more disorder than a real glass has, and the composition may really crystallise or unmix. VASP then calculated the cells in r²SCAN+rVV10 at one k-point, without spin. A cell counts as relaxed if no force is over 0.15 eV/Å. A learned potential proposes how the ions follow a strain or a field, and directions in which it slides are pinned. That can leave one cell's modulus a fifth too high. The moduli are Voigt's averages, an upper bound. Neighbours are counted within 1.32 times the cation's usual distance to its three nearest anions, and their means are over the cations. The mean bond length averages each kind of bond's median. The formation energy is from the elements' crystals and molecules, whose runs had their own cutoff and k-meshes, with no correction. The electrons' responses are plain r²SCAN's. The spectrum is of independent electrons on a finer mesh, with the empty bands raised by HSE06's shift. Tauc's line is fitted where α is 30,000 to 100,000 per cm, and no gap is given where it ends well below the cells' lowest transitions. The index is at 633 nm, from ε∞ in a finite field, with that spectrum's dispersion.", "check_against_measurements": {"summary": "Against measurements on dense films and bulk glasses of oxides and oxynitrides, this method's mean error, and its root-mean-square error in a change, were: density 1% low and 5% (45 cases); Young's modulus 18% low and 21% (29 cases); index 1% high and 3% (34 cases); dielectric constant κ 3% low and 37% (76 cases); Tauc gap 13% low and 23% (31 cases, and 1 with no value). Over amorphous materials of all sorts, they were 1% high and 2% for 50 bond lengths, and 1% high and 13% for 53 coordination numbers. No formation energy or thermal conductivity was compared.", "properties": {"density": {"bar": "met", "least_change_taken_as_resolved": "12%"}, "Young's modulus": {"bar": "missed, with an error in a change of 21% (23% among films), against a bar of 11% and 64% for predicting no change", "least_change_taken_as_resolved": "26%"}, "refractive index": {"bar": "missed, with an error in a change of 4.1% among films, against a bar of 3.5% and 19% for predicting no change", "least_change_taken_as_resolved": "7%"}, "dielectric constant κ": {"bar": "missed, with an error in a change of 37% (45% among films), against a bar of 15% and 90% for predicting no change", "least_change_taken_as_resolved": "57%"}, "Tauc gap": {"bar": "missed, with an error in a change of 23%, against a bar of 9% and 39% for predicting no change", "least_change_taken_as_resolved": "26%"}, "mean bond length": {"bar": "missed, with an error in a change of 2.7% among films, against a bar of 2% and 22% for predicting no change", "least_change_taken_as_resolved": "4%"}, "mean coordination number": {"bar": "missed, with an error in a change of 13% (15% among films), against a bar of 10% and 69% for predicting no change", "least_change_taken_as_resolved": "17%"}}}, "atoms_in_the_cell": {"B": 12, "O": 62, "Si": 18, "Zr": 4}, "density_g_per_cm3": 2.443, "youngs_modulus_gpa": 46.501, "mean_coordination": 3.824, "mean_bond_length_angstrom": 1.615, "formation_energy_ev_per_atom": -2.902, "bulk_modulus_gpa": 27.366, "shear_modulus_gpa": 19.108, "failures": [], "structure_from_the_learned_potential": {"cubic_cell_side_angstrom": 11.114, "positions_angstrom": {"B": [[3.791, 3.477, 0.717], [10.764, 10.986, 2.139], [4.344, 1.341, 10.277], [6.941, 6.124, 10.057], [0.482, 5.634, 8.914], [0.252, 1.753, 0.584], [10.843, 1.666, 6.741], [4.407, 11.108, 3.664], [1.798, 3.15, 4.513], [8.63, 9.414, 8.153], [6.564, 9.908, 3.497], [4.184, 2.406, 4.195]], "O": [[4.494, 9.848, 8.88], [8.309, 9.727, 6.89], [1.774, 6.896, 0.47], [10.005, 9.228, 8.503], [8.613, 9.38, 0.355], [1.976, 3.993, 5.583], [2.005, 8.919, 2.139], [7.654, 9.153, 9.046], [6.003, 11.006, 7.017], [3.109, 10.76, 3.784], [3.572, 4.772, 9.031], [1.56, 6.567, 5.448], [9.797, 7.306, 6.73], [9.556, 1.19, 6.559], [0.87, 1.648, 10.501], [3.404, 0.236, 6.958], [8.032, 2.749, 8.352], [1.242, 11.017, 8.455], [4.641, 3.615, 1.677], [10.597, 4.996, 5.768], [4.843, 3.545, 4.452], [1.065, 8.452, 7.151], [2.384, 2.286, 8.121], [2.65, 4.309, 0.494], [6.026, 8.437, 6.308], [9.795, 10.154, 2.546], [8.409, 6.133, 4.831], [6.702, 5.542, 2.391], [11.035, 6.872, 8.991], [4.279, 0.226, 11.054], [9.377, 0.65, 9.243], [0.786, 9.342, 10.937], [0.903, 1.207, 6.216], [10.627, 0.586, 0.932], [5.981, 9.301, 11.011], [0.503, 4.761, 9.922], [7.098, 10.258, 4.703], [4.513, 6.473, 7.26], [0.87, 5.185, 2.247], [0.248, 2.843, 1.326], [3.379, 5.992, 2.389], [3.392, 8.844, 11.038], [0.576, 3.127, 3.89], [4.87, 1.226, 3.997], [5.273, 10.164, 3.174], [9.296, 7.566, 2.196], [1.173, 5.214, 7.757], [3.447, 8.358, 5.858], [0.788, 0.012, 2.845], [7.681, 5.009, 9.747], [5.668, 6.299, 9.602], [5.962, 4.335, 7.89], [8.44, 5.097, 7.257], [9.589, 4.247, 2.675], [1.254, 9.112, 4.626], [5.063, 6.556, 4.671], [10.78, 2.511, 7.88], [3.777, 2.536, 10.745], [4.825, 1.298, 8.995], [7.312, 9.224, 2.596], [2.802, 2.377, 4.046], [7.542, 7.124, 10.768]], "Si": [[2.175, 5.648, 1.417], [0.013, 3.851, 2.566], [4.788, 7.421, 5.976], [9.279, 5.879, 6.135], [9.28, 1.782, 8.112], [1.05, 5.193, 6.123], [4.883, 5.444, 8.427], [10.803, 7.952, 7.81], [8.779, 9.054, 1.952], [6.819, 9.839, 6.229], [1.998, 0.906, 7.419], [7.419, 8.731, 10.588], [1.804, 9.953, 3.358], [7.522, 4.279, 8.293], [1.952, 8.507, 0.574], [4.695, 0.039, 7.934], [1.86, 8.13, 5.759], [4.54, 9.801, 10.504]], "Zr": [[2.092, 3.575, 9.531], [11.098, 10.864, 9.906], [8.505, 5.884, 2.889], [4.963, 5.123, 3.234]]}}, "structure_relaxed_by_dft": {"cubic_cell_side_angstrom": 11.063, "positions_angstrom": {"B": [[3.748, 3.455, 0.731], [10.744, 10.952, 2.134], [4.296, 1.325, 10.237], [6.922, 6.101, 10.034], [0.428, 5.596, 8.917], [0.255, 1.768, 0.57], [10.789, 1.663, 6.658], [4.432, 11.044, 3.603], [1.78, 3.09, 4.522], [8.6, 9.388, 8.122], [6.568, 9.819, 3.444], [4.185, 2.39, 4.169]], "O": [[4.481, 9.792, 8.827], [8.298, 9.715, 6.858], [1.712, 6.838, 0.485], [9.969, 9.203, 8.486], [8.593, 9.378, 0.344], [1.95, 3.946, 5.585], [1.979, 8.876, 2.126], [7.618, 9.097, 8.999], [5.999, 10.979, 6.979], [3.149, 10.661, 3.773], [3.51, 4.784, 9.044], [1.576, 6.53, 5.464], [9.758, 7.287, 6.711], [9.497, 1.192, 6.469], [0.861, 1.674, 10.425], [3.396, 0.235, 6.906], [7.974, 2.746, 8.271], [1.235, 10.979, 8.41], [4.617, 3.594, 1.679], [10.535, 4.983, 5.731], [4.832, 3.542, 4.42], [1.085, 8.422, 7.152], [2.369, 2.292, 8.066], [2.595, 4.275, 0.533], [6.028, 8.401, 6.303], [9.774, 10.122, 2.548], [8.394, 6.188, 4.747], [6.685, 5.557, 2.321], [10.97, 6.851, 8.983], [4.206, 0.2, 11.002], [9.313, 0.633, 9.15], [0.773, 9.292, 10.873], [0.906, 1.196, 6.152], [10.599, 0.59, 0.918], [5.953, 9.266, 10.979], [0.424, 4.714, 9.921], [7.06, 10.197, 4.66], [4.472, 6.48, 7.271], [0.851, 5.15, 2.324], [0.249, 2.843, 1.33], [3.353, 5.982, 2.4], [3.371, 8.746, 10.973], [0.55, 3.052, 3.905], [4.884, 1.219, 3.944], [5.305, 10.125, 3.06], [9.385, 7.522, 2.101], [1.125, 5.158, 7.759], [3.452, 8.347, 5.826], [0.823, 0.036, 2.832], [7.668, 5.001, 9.679], [5.633, 6.27, 9.614], [5.887, 4.326, 7.88], [8.332, 5.103, 7.157], [9.508, 4.189, 2.688], [1.244, 9.072, 4.617], [5.068, 6.52, 4.68], [10.714, 2.511, 7.806], [3.736, 2.519, 10.709], [4.801, 1.291, 8.962], [7.344, 9.067, 2.61], [2.799, 2.338, 4.048], [7.526, 7.098, 10.756]], "Si": [[2.133, 5.612, 1.451], [11.055, 3.804, 2.597], [4.781, 7.4, 5.977], [9.222, 5.884, 6.075], [9.215, 1.774, 8.025], [1.037, 5.156, 6.121], [4.825, 5.441, 8.436], [10.764, 7.926, 7.795], [8.803, 9.0, 1.927], [6.81, 9.808, 6.193], [1.992, 0.909, 7.367], [7.391, 8.702, 10.549], [1.815, 9.907, 3.352], [7.461, 4.274, 8.226], [1.925, 8.444, 0.569], [4.682, 0.043, 7.888], [1.865, 8.101, 5.752], [4.505, 9.73, 10.453]], "Zr": [[2.035, 3.553, 9.497], [11.028, 10.809, 9.853], [8.502, 5.883, 2.81], [4.964, 5.127, 3.213]]}}, "run_times": ["melt and quench on the learned potential PET-MAD-S 1.6 (with VASP's single points, to correct its pressure), 6 runs (96 to 101 atoms): 3,703 to 5,722 s each on 4 vCPUs (AMD EPYC, Intel Xeon).", "r²SCAN+rVV10 relaxation in VASP, 6 runs (96 to 101 atoms): 261 to 1,079 s each on 16 vCPUs (AMD EPYC, Intel Xeon).", "r²SCAN response to a field in VASP, 4 runs (96 to 101 atoms): 619 to 2,429 s each on 16 vCPUs (AMD EPYC, Intel Xeon).", "r²SCAN+rVV10 force constants in VASP, 4 runs (96 to 101 atoms): 506 to 676 s each on 16 vCPUs (AMD EPYC).", "r²SCAN+rVV10 elastic constants in VASP, 6 runs (96 to 101 atoms): 584 to 1,042 s each on 16 vCPUs (AMD EPYC, Intel Xeon).", "HSE06 levels in VASP, 4 runs (96 to 101 atoms): 96 to 168 s each on 16 vCPUs (AMD EPYC, Intel Xeon).", "r²SCAN optical spectrum in VASP, 4 runs (96 to 101 atoms): 348 to 851 s each on 16 vCPUs (AMD EPYC).", "r²SCAN response to a field in VASP (again, by damped steps, as the Born charges had missed their sum rule), 2 runs (96 to 101 atoms): 1,397 to 1,706 s each on 16 vCPUs (AMD EPYC, Intel Xeon)."]}